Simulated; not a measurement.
{"material": "NiSn with Co on 3 of 10 Ni sites and Zn on 1 of 10 Sn sites", "family": "alloyed compounds of solder joints and wire bonds", "design": {"compound": "NiSn", "pad_additive": "Co", "pad_percent": 30, "solder_additive": "Zn", "solder_percent": 10}, "formula": "Ni7Co3Sn9Zn", "started_from": "a structure of the plain compound from a list of calculated crystals, which a learned potential may have relaxed", "space_group_of_that_start": "P6_3/mmc", "method": "r²SCAN, at 0 K, with the cell and atoms relaxed and without spin–orbit coupling", "check_against_measurements": {"summary": "For plain compounds the change of volume passed its check against diffraction, where differences between two missed by 1.6 percentage points (root mean square, 106 crystals), or 2.1 for those of Fe and Co (19). So did an additive's effect on it in alloys without Fe or Co, missing by 0.8 in 10 series. The heat was compared with calorimetry on 52 crystals, and on 11 additions, whose effects it missed by 3.7 kJ for each mole of atoms, against a bar of 2.5, and the energy above rivals is unchecked.", "properties": {"change of volume": {"bar": "missed, with an error in an additive's effect of 1.01 percentage points in alloys with Fe or Co, the only ones that missed, against a bar of 1 and 1.7 for predicting no change", "least_change_taken_as_resolved": "2.2 percentage points"}, "heat of reaction": {"bar": "missed, with an error in a change of 11 kJ for each mole of atoms, against a bar of 8 and 27 for predicting no change", "least_change_taken_as_resolved": "11.1 kJ/mol of atoms"}}}, "warnings": "The compound is in the lowest of the ordered structures that were tried, which isn't always the one that is known, and it may form only when hot or under pressure. Most measured compounds of Cu, Ni, Fe and Co give out more heat than is calculated, so a positive heat needn't mean that one doesn't form. The rivals are the elements and a list of binary compounds, calculated in the same way, with no solid solutions or ternary compounds. Phonons aren't tested.", "volume_change_on_forming_from_the_solid_elements_percent": -8.9, "heat_of_formation_kJ_per_mole_of_atoms": -11.65, "energy_above_its_rivals_kJ_per_mole_of_atoms": 8.08, "rivals_lowest_mixture_by_shares_of_the_atoms": {"Co": 0.15, "Ni2Zn11": 0.059, "Ni3Sn4": 0.764, "NiSn": 0.027}, "largest_move_of_an_atom_on_relaxing_angstrom": 0.09, "largest_strain_of_the_cells_shape_percent": 0.4, "passes_the_test_of_stability": false, "test_of_stability": "On relaxing, no atom moves by over 0.6 Å and the cell's shape strains by at most 12%. The crystal also lies at most 5 kJ for each mole of atoms above its rivals, or, if the compound without additives already lies above its own rivals, at most 5 kJ more than that.", "volume_cubic_angstrom_per_atom": 16.762, "density_g_per_cm3": 8.527, "structure_before_relaxing": {"cell_angstrom": [[6.3428, 0.0, 0.0], [0.0, 6.8062, 0.0], [-0.2567, -3.4031, 7.7115]], "symbols": ["Co", "Co", "Sn", "Sn", "Co", "Ni", "Sn", "Sn", "Ni", "Ni", "Zn", "Sn", "Ni", "Ni", "Sn", "Sn", "Ni", "Ni", "Sn", "Sn"], "fractional_positions": [[0.8, 0.4, 0.8], [0.5, 0.5, 0.0], [0.45, 0.18333, 0.7], [0.15, 0.61667, 0.9], [0.6, 0.8, 0.6], [0.3, 0.9, 0.8], [0.25, 0.58333, 0.5], [0.95, 0.01667, 0.7], [0.4, 0.2, 0.4], [0.1, 0.3, 0.6], [0.05, 0.98333, 0.3], [0.75, 0.41667, 0.5], [0.0, 0.0, 0.0], [0.7, 0.1, 0.2], [0.65, 0.78333, 0.9], [0.35, 0.21667, 0.1], [0.2, 0.6, 0.2], [0.9, 0.7, 0.4], [0.85, 0.38333, 0.1], [0.55, 0.81667, 0.3]]}, "structure_after_relaxing": {"cell_angstrom": [[6.3727, -0.0042, -0.0133], [-0.0045, 6.7974, -0.0017], [-0.2718, -3.4004, 7.7403]], "symbols": ["Co", "Co", "Sn", "Sn", "Co", "Ni", "Sn", "Sn", "Ni", "Ni", "Zn", "Sn", "Ni", "Ni", "Sn", "Sn", "Ni", "Ni", "Sn", "Sn"], "fractional_positions": [[0.78735, 0.40096, 0.80379], [0.50841, 0.49644, -0.00775], [0.44091, 0.17508, 0.69304], [0.14693, 0.61461, 0.90181], [0.60063, 0.79925, 0.59906], [0.29902, 0.89847, 0.8022], [0.25144, 0.58424, 0.49981], [0.94812, 0.01424, 0.69988], [0.39208, 0.19582, 0.3971], [0.09194, 0.29786, 0.59735], [0.05028, 0.98299, 0.30083], [0.74695, 0.41786, 0.49803], [0.00312, 0.00102, 0.00697], [0.70618, 0.09951, 0.2025], [0.65285, 0.79073, 0.89879], [0.35148, 0.21676, 0.10186], [0.20599, 0.6059, 0.20045], [0.90488, 0.70514, 0.3989], [0.85672, 0.38542, 0.10443], [0.55472, 0.8177, 0.30094]]}, "additives_sites": "One ordered arrangement, the lowest that the learned potential PET-MAD found on relaxing candidates. It also gave the starting volume.", "moments_from_a_parallel_start_bohr_magnetons": [1.24, 1.22, -0.01, -0.02, -0.22, -0.02, 0.01, -0.01, -0.02, 0.03, -0.0, -0.01, -0.02, -0.02, -0.01, -0.01, 0.02, -0.02, -0.01, -0.01], "run_times": ["search of arrangements with the learned potential PET-MAD (20 atoms): 85 s on 16 vCPUs (AMD EPYC).", "r²SCAN relaxation of the cell (20 atoms): 3,511 s on 16 vCPUs (Intel Xeon).", "r²SCAN relaxation of the cell (20 atoms): 1,026 s on 60 vCPUs (AMD EPYC)."]}